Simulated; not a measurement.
{"formula": "Ca2Ir2Zn3In", "space_group": "Cm", "property": "relaxed structure and formation energy", "method": {"name": "r²SCAN", "program": "our DFT code", "known_error": "On alloys and other crystals with few anions or none in our tests, it missed measured formation enthalpies by 0.05 eV per atom and volumes by 1.5% on average. Its competing phases and elements may have used any of our builds. Put on one zero, their energies agreed within 0.13 meV per atom in nine of ten, but about one magnetic run in fifty ended in another state."}, "notes": ["A learned potential took the relaxation's first steps, and DFT finished it. No distortion of lower symmetry was looked for, except any that an order of spins or orbitals brings, so the crystal may be unstable against one.", "The values with spin–orbit coupling rest on a further run, with no atom moved. All the others leave it out. In our tests on six compounds, our DFT code and VASP differed by 0.01 eV per atom on average in the coupling's effect on the formation energy.", "The hull is built from a list of measured and predicted phases of these elements, in the same method. Most of those were relaxed by a learned potential and then loosely by DFT, which in a few left the potential's cell as it was.", "In our tests the cohesive energies of 22 transition metals missed by 0.4 eV per atom on average, and a compound carries its elements' errors in proportion.", "The states at the Fermi level are averaged over about 0.1 eV.", "A label such as Ca1 counts that element's sites, in the structure's order.", "The formation energy is relative to fcc Ca, fcc Ir, hcp Zn and tetragonal In.", "Our list of phases has no other structure of this formula, so none was compared."], "structure": {"cell": {"a": 10.383, "b": 4.198, "c": 7.286, "beta": 90.26}, "sites": [["Ca", "2a", 0, 0, 0], ["Ca", "2a", 0.1309, 0, 0.5205], ["Ir", "2a", 0.2786, 0, 0.0107], ["Ir", "2a", 0.8442, 0, 0.5271], ["Zn", "2a", 0.4013, 0, 0.7121], ["Zn", "2a", 0.7207, 0, 0.8292], ["Zn", "2a", 0.7189, 0, 0.2073], ["In", "2a", 0.4231, 0, 0.3194]], "relaxed_in": "r²SCAN", "before_relaxation": {"source": "a calculated one from the Open Quantum Materials Database", "space_group": "Cm", "cell": {"a": 10.356, "b": 4.261, "c": 7.286, "beta": 90.87}, "sites": [["Ca", "2a", 0, 0, 0], ["Ca", "2a", 0.138, 0, 0.5213], ["Ir", "2a", 0.281, 0, 0.0052], ["Ir", "2a", 0.8502, 0, 0.5285], ["Zn", "2a", 0.4161, 0, 0.7126], ["Zn", "2a", 0.7156, 0, 0.8259], ["Zn", "2a", 0.7202, 0, 0.2052], ["In", "2a", 0.4272, 0, 0.3185]]}}, "values": {"formation_energy_eV_per_atom": -0.417, "energy_above_hull_meV_per_atom": 68, "cohesive_energy_eV_per_atom": 3.57, "band_gap_eV": 0.0, "states_at_fermi_level_per_eV_per_atom": 0.39, "unenhanced_sommerfeld_coefficient_mJ_per_K2_per_mol_of_atoms": 0.91, "density_g_per_cm3": 8.11, "volume_Å3_per_atom": 19.85, "magnetic_order": "none", "formation_energy_with_spin_orbit_eV_per_atom": -0.402, "band_gap_with_spin_orbit_eV": 0.0, "states_at_fermi_level_with_spin_orbit_per_eV_per_atom": 0.43, "dimensions_of_bonding": 3, "is_polar": true, "nearest_neighbours_Å": {"Ir–Zn": 2.53, "Ir–In": 2.7, "Ca–Ir": 2.89}, "neighbours": {"Ca1": "3 Ir (1 at 2.89 and 2 at 3.11 Å), 8 Zn at 3.14 to 3.44 Å, 2 In at 3.24 Å and 1 Ca at 3.75 Å", "Ca2": "3 Ir (1 at 2.98 and 2 at 3.05 Å), 7 Zn at 3.13 to 3.47 Å, 3 In (2 at 3.34 and 1 at 3.38 Å) and 1 Ca at 3.75 Å", "Ir1": "5 Zn (1 at 2.53, 2 at 2.55 and 2 at 2.62 Å), 1 In at 2.70 Å and 3 Ca (1 at 2.89 and 2 at 3.11 Å)", "Ir2": "4 Zn (1 at 2.55, 2 at 2.56 and 1 at 2.66 Å), 2 In at 2.72 Å and 3 Ca (1 at 2.98 and 2 at 3.05 Å)", "Zn1": "3 Ir (1 at 2.53 and 2 at 2.56 Å), 1 In at 2.87 Å, 2 Zn at 2.94 Å and 5 Ca (1 at 3.13, 2 at 3.14 and 2 at 3.47 Å) [1 more Zn at 3.42 Å]", "Zn2": "3 Ir at 2.55 Å, 3 Zn (1 at 2.75 and 2 at 2.94 Å) and 5 Ca (1 at 3.15, 2 at 3.21 and 2 at 3.35 Å)", "Zn3": "3 Ir (2 at 2.62 and 1 at 2.66 Å), 1 Zn at 2.75 Å, 3 In (2 at 3.09 and 1 at 3.18 Å) and 5 Ca (2 at 3.24, 1 at 3.29 and 2 at 3.44 Å)", "In": "3 Ir (1 at 2.70 and 2 at 2.72 Å), 4 Zn (1 at 2.87, 2 at 3.09 and 1 at 3.18 Å) and 5 Ca (2 at 3.24, 2 at 3.34 and 1 at 3.38 Å)"}, "lowest_mixture_of_other_formulas": [{"formula": "CaIrZn2", "space_group": "Pnma", "share_of_atoms": 0.438, "formation_energy_eV_per_atom": -0.457, "structure_is_by_analogy": true}, {"formula": "CaIr2Zn3", "space_group": "P6/mmm", "share_of_atoms": 0.281, "formation_energy_eV_per_atom": -0.429, "structure_is_by_analogy": true}, {"formula": "CaIn2", "space_group": "P6_3/mmc", "share_of_atoms": 0.188, "formation_energy_eV_per_atom": -0.594, "structure_is_from": "the Materials Project"}, {"formula": "Ca2Ir3Zn", "space_group": "Pmna", "share_of_atoms": 0.094, "formation_energy_eV_per_atom": -0.571, "structure_is_from": "our own calculations"}], "energy_above_that_mixture_meV_per_atom": 68}, "notes_on_the_results": {"notes": ["No lower state came from starting with parallel or opposed spins."]}, "run_times": {"relaxation_and_ground_state": ["The learned potential PET-MAD, first guess at the structure, which DFT may not use (8 atoms): 12 s on 4 vCPUs (AMD EPYC).", "Our DFT code, r²SCAN single point, 9 runs (8 atoms): from 16 s (225 k-points, light settings) to 38 s (225 k-points, spin-polarised, light settings) on 4 vCPUs (AMD EPYC), summing to 4.0 min.", "Our DFT code, r²SCAN single point, 5 runs: from 17 s (8 atoms, 576 k-points) to 27 s (16 atoms, 120 k-points, spin-polarised, light settings) on 16 vCPUs (AMD EPYC), summing to 1.8 min.", "Our DFT code, r²SCAN relaxation (8 atoms, 240 k-points, 6 steps): 17 s on 16 vCPUs (AMD EPYC).", "Our DFT code, r²SCAN single point with band energies (8 atoms, 288 k-points, bands at 377 k-points): 25 s on 16 vCPUs (AMD EPYC).", "Our DFT code, r²SCAN single point with density of states (8 atoms, 108 k-points, 864-point k-mesh for the density of states): 17 s on 16 vCPUs (AMD EPYC).", "Our DFT code, r²SCAN+SOC single point with density of states (8 atoms, 108 k-points, 864-point k-mesh for the density of states): 93 s on 16 vCPUs (Intel Xeon).", "Together these used 86 vCPU-minutes."]}}